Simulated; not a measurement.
{"formula": "SrRu2Ge2", "space_group": "I4/mmm", "property": "relaxed structure and formation energy", "method": {"name": "r²SCAN", "program": "dft", "known_error": "On alloys and other crystals with few anions or none in our tests, it missed measured formation enthalpies by 0.05 eV per atom and volumes by 1.5% on average."}, "notes": ["A learned potential took the relaxation's first steps, and DFT finished it. No distortion of lower symmetry was looked for, except any that an order of spins or orbitals brings, so the crystal may be unstable against one.", "The hull is built from a list of measured and predicted phases of these elements, in the same method. Most of those were relaxed by a learned potential and then loosely by DFT, which in a few left the potential's cell as it was.", "In our tests the cohesive energies of 22 transition metals missed by 0.4 eV per atom on average, and a compound carries its elements' errors in proportion.", "The states at the Fermi level are averaged over about 0.1 eV."], "values": {"formation_energy_eV_per_atom": -0.547, "energy_above_hull_meV_per_atom": 0, "cohesive_energy_eV_per_atom": 4.98, "band_gap_eV": 0.0, "states_at_fermi_level_per_eV_per_atom": 0.36, "unenhanced_sommerfeld_coefficient_mJ_per_K2_per_mol_of_atoms": 0.85, "density_g_per_cm3": 7.5, "volume_Å3_per_atom": 19.27, "magnetic_order": "none", "dimensions_of_bonding": 3, "is_polar": false, "nearest_neighbours_Å": {"Ru–Ge": 2.43, "Sr–Ru": 3.37}, "neighbours": {"Sr": "8 Ru at 3.37 Å and 8 Ge at 3.39 Å [2 more Ge at 3.69 Å]", "Ru": "4 Ge at 2.43 Å, 4 Ru at 3.06 Å and 4 Sr at 3.37 Å", "Ge": "4 Ru at 2.43 Å, 1 Ge at 2.94 Å and 4 Sr at 3.39 Å [1 more Sr at 3.69 Å]"}, "lowest_mixture_of_other_formulas": [{"formula": "Sr3Ru4Ge4", "space_group": "I-43m", "share_of_atoms": 0.733, "formation_energy_eV_per_atom": -0.509, "structure_is_from": "Alexandria"}, {"formula": "Ru2Ge3", "space_group": "Pbcn", "share_of_atoms": 0.222, "formation_energy_eV_per_atom": -0.326, "structure_is_from": "the Materials Project"}, {"formula": "Ru", "share_of_atoms": 0.044}], "energy_above_that_mixture_meV_per_atom": -101}, "structure": {"cell": {"a": 4.32, "c": 10.322}, "sites": [["Sr", "2a", 0, 0, 0], ["Ru", "4d", 0, 0.5, 0.25], ["Ge", "4e", 0, 0, 0.3576]], "relaxed_in": "r²SCAN", "before_relaxation": {"source": "a calculated one from the Materials Project", "space_group": "I4/mmm", "cell": {"a": 4.322, "c": 10.334}, "sites": [["Sr", "2a", 0, 0, 0], ["Ru", "4d", 0, 0.5, 0.25], ["Ge", "4e", 0, 0, 0.3578]]}}, "notes_on_the_results": {"notes": ["The formation energy is relative to fcc Sr (ferromagnetic in r²SCAN, unlike the real metal; the moments lower it by about 8 meV per atom), hcp Ru and diamond Ge.", "Another structure of this formula, one built by analogy with a form of BaRu₂Ge₂, in space group Fddd, lies 3 meV per atom below the crystal, which counts as a tie, and its volume is about 6% larger.", "The relaxed crystal is itself among the listed phases, one from the Materials Project, and the Materials Project or the COD lists a sample in its space group.", "No lower state came from starting with parallel spins."]}, "run_times": {"relaxation_and_ground_state": ["r²SCAN single point, 5 runs (5 atoms): from 3 s (400 k-points, light settings) to 16 s (400 k-points, spin-polarised, light settings) on 4 vCPUs (AMD EPYC), summing to 43 s.", "r²SCAN relaxation (5 atoms, 400 k-points, 5 steps): 18 s on 4 vCPUs (AMD EPYC).", "r²SCAN single point with band energies (5 atoms, 512 k-points, bands at 199 k-points): 14 s on 4 vCPUs (AMD EPYC).", "Together these used 5.0 vCPU-minutes."]}}